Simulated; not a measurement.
{"material": "Pm-3n Mo₃Ge(100) on Fd-3m LiGa(100)", "family": "joints between two conductors", "design": {"substrate": "LiGa", "film": "Mo3Ge", "fit": 1}, "method": "One abrupt interface between two stoichiometric slabs in vacuum, at 0 K, with the film strained to the substrate. Indices are on the axes of each space group's standard setting. Each crystal was relaxed beforehand in r²SCAN+rVV10 in VASP. The learned potential PET-MAD ranked its faces and endings, and with D3 chose the arrangement, and but for magnetic metals and some other magnets set the film's thinning and inner displacements and each slab's far face, which DFT holds as they are. r²SCAN+rVV10 in our DFT code (PAW, 480 eV, dipole correction) relaxed up to 6 Å on each side of the interface, and the same atoms of each slab alone, for up to three pairs of endings. The values are those of the pair with the highest work of separation less the cost of its two cuts, which is the potential's less what the bare slabs gain in DFT.", "check_against_measurements": {"summary": "The works were compared with published values for 30 pairs. The 6 pairs of solid elements, whose values rest on estimated surface energies, were 0.27 J/m² off (root mean square), but the 24 of a metal on a carbide, nitride or boride, mostly measured as liquid drops and then raised by 28% (the median by which the solid metals' calculated surface energies exceed their liquids' measured surface tensions), were 1.3 J/m² too high on average, and their differences hardly beat predicting none (1.15 against 1.26 J/m²). The work functions of 41 faces, nearly all of elements, were 0.31 eV off, and 0.11 eV too low on average. Works between other compounds, and the distance, are unchecked. About a fifth of the library was added after this comparison: most of its magnets, ordered alloys and semimetals, every crystal of over 24 atoms, and those with Pr, Nd or a noble gas.", "properties": {"work of separation": {"bar": "missed, with an error in a change of 1.18 J/m², against a bar of 0.45 and 1.44 for predicting no change", "least_change_taken_as_resolved": "1.45 J/m²"}, "contact potential": {"bar": "missed, with an error in a change of 0.41 eV, against a bar of 0.30 and 0.82 for predicting no change", "least_change_taken_as_resolved": "0.45 eV"}}}, "warnings": ["Nothing tests how far the two crystals would react in time, or whether this interface could be grown. Other faces, endings or oxygen contents can give very different values."], "caution": "Some of these results are doubtful; see the notes after them.", "substrate": {"formula": "LiGa", "space_group": "Fd-3m", "lattice_lengths_A": [6.139, 6.139, 6.139], "face": "(100)", "cells_in_the_ending": 1, "outer_planes_before_relaxing": "LiGa, LiGa at 1.5 Å", "on_the_relaxed_bare_face": "each element's outermost atom lies at a depth of 0.0 Å for Li and 0.5 Å for Ga", "bare_work_function_eV": 3.78}, "film": {"formula": "Mo3Ge", "space_group": "Pm-3n", "lattice_lengths_A": [4.932, 4.932, 4.932], "face": "(100)", "cells_in_the_ending": 1, "outer_planes_before_relaxing": "Mo, Mo₂Ge at 1.2 Å, Mo at 2.5 Å", "on_the_relaxed_bare_face": "each element's outermost atom lies at a depth of 0.0 Å for Mo and 0.9 Å for Ge", "note": "The lattice lengths are the unstrained crystal's, and the bare levels the strained film's.", "bare_work_function_eV": 4.07}, "fit": "4 cells of Mo₃Ge(100) on 5 of LiGa(100), with [010] along [01-3], in 94.2 Å² and 160 atoms; the film is strained by −1.6% and −1.6% in the plane and +1.0% along its normal", "values": {"work_of_separation_J_per_m2": 2.94, "shortest_distance_across_A": 2.48, "contact_potential_eV": 0.29}, "standard_errors": {}, "definitions": {"work_of_separation_J_per_m2": "The energy to part the interface into two relaxed slabs, with the film still strained.", "shortest_distance_across_A": "The shortest distance between an atom of the substrate and one of the film.", "contact_potential_eV": "The film's work function less the substrate's, on the bare faces that join."}, "search": ["the learned potential PET-MAD, with D3's dispersion, relaxed 32 placings of 2 pairs of endings, and has a work of separation of 3.06 J/m² for this one", "LiGa ends, before relaxing and in one cell of its face, in LiGa, LiGa at 1.5 Å", "Mo₃Ge ends, before relaxing and in one cell of its face, in Mo, Mo₂Ge at 1.2 Å, Mo at 2.5 Å"], "other_endings": ["in the same DFT with Mo₃Ge ending in Mo₂Ge, Mo at 1.2 Å, Mo₂Ge at 2.5 Å, which ranks 0.84 J/m² behind: contact potential +0.93 eV and work of separation 2.17 J/m², with a bare work function of 4.71 eV for Mo₃Ge and Mo–Ga nearest across (its joined cell's furthest atom, of Li, moved 1.31 Å; less sure, for a rearranged joined cell)"], "bonding": "shortest distance across 2.48 Å (Ge–Ga, the film's atom first); contacts within 1.17 times their covalent radii and 0.7 Å of both atoms' shortest: Ge–Ga 4.2 per nm² at 2.48–2.62 Å, Ge–Li 3.2 per nm² at 2.53–2.70 Å, Mo–Ga 28.7 per nm² at 2.55–2.95 Å, Mo–Li 23.3 per nm² at 2.71–3.19 Å", "structure": {"cell_A": [[4.341, 8.682, 0.0], [-8.682, 4.341, 0.0], [0.0, 0.0, 38.4]], "symbols": "Li Ga Li Ga Li Ga Li Ga Li Ga Li Ga Li Ga Li Ga Li Ga Li Ga Li Ga Li Ga Li Ga Li Ga Li Ga Li Ga Li Ga Li Ga Li Ga Li Ga Li Ga Li Ga Li Ga Li Ga Li Ga Li Ga Li Ga Li Ga Li Ga Li Ga Li Ga Li Ga Li Ga Li Ga Li Ga Li Ga Li Ga Li Ga Li Ga Li Ga Mo Mo Ge Mo Mo Mo Ge Mo Mo Mo Ge Mo Mo Mo Ge Mo Mo Mo Ge Mo Mo Mo Ge Mo Mo Mo Ge Mo Mo Mo Ge Mo Mo Mo Ge Mo Mo Mo Ge Mo Mo Mo Ge Mo Mo Mo Ge Mo Mo Mo Ge Mo Mo Mo Ge Mo Mo Mo Ge Mo Mo Mo Ge Mo Mo Mo Ge Mo Mo Mo Ge Mo Mo Mo Ge Mo Mo Mo Ge Mo", "substrate_atoms": 80, "positions_from_the_learned_potential_A": [[-2.16, 4.34, 7.33], [-4.34, 6.51, 7.75], [-2.17, 6.51, 9.3], [-4.34, 4.34, 9.25], [-4.34, 6.51, 10.84], [-2.17, 4.34, 10.87], [-4.34, 4.34, 12.4], [-2.17, 6.51, 12.42], [-2.23, 4.37, 13.88], [-4.31, 6.5, 13.99], [-2.22, 5.99, 15.85], [-4.3, 4.39, 15.65], [-4.46, 7.0, 17.28], [-0.59, 4.69, 17.61], [-4.33, 4.89, 18.8], [-2.25, 6.69, 18.71], [-2.16, 8.68, 7.33], [-4.34, 10.85, 7.75], [-2.17, 10.85, 9.3], [-4.34, 8.68, 9.25], [-4.34, 10.85, 10.84], [-2.17, 8.68, 10.87], [-4.34, 8.68, 12.4], [-2.17, 10.85, 12.42], [-2.15, 8.69, 14.02], [-4.33, 10.86, 14.0], [-0.76, 10.78, 16.63], [-4.35, 8.67, 15.4], [-3.45, 10.78, 16.78], [-2.16, 8.45, 16.72], [-2.3, 9.39, 19.02], [-4.53, 2.27, 19.04], [-6.51, 4.34, 7.33], [-0.0, 2.17, 7.75], [-6.51, 6.51, 9.3], [-8.68, 4.34, 9.25], [0.0, 2.17, 10.84], [-6.51, 4.34, 10.87], [-8.68, 4.34, 12.4], [-6.51, 6.51, 12.42], [-6.52, 4.21, 14.2], [0.02, 2.14, 13.98], [-6.45, 6.74, 15.6], [4.26, 8.64, 15.62], [-0.13, 2.16, 16.76], [-6.5, 4.38, 17.12], [4.19, 8.72, 18.49], [-6.56, 6.2, 18.89], [-6.51, 8.68, 7.33], [-0.0, 6.51, 7.75], [2.17, 6.51, 9.3], [0.0, 4.34, 9.25], [0.0, 6.51, 10.84], [-6.51, 8.68, 10.87], [0.0, 4.34, 12.4], [2.17, 6.51, 12.42], [-6.43, 8.76, 13.91], [0.04, 6.53, 13.96], [2.52, 6.26, 16.1], [0.11, 4.4, 15.32], [0.11, 6.87, 17.0], [-4.5, 10.35, 19.02], [2.03, 4.46, 18.42], [1.95, 7.15, 18.94], [2.18, 8.68, 7.33], [-4.34, 2.17, 7.75], [-2.17, 2.17, 9.3], [0.0, 8.68, 9.25], [-4.34, 2.17, 10.84], [2.17, 8.68, 10.87], [0.0, 8.68, 12.4], [-2.17, 2.17, 12.42], [2.21, 8.53, 14.02], [-0.11, 10.9, 13.96], [-2.31, 2.24, 15.3], [0.04, 8.71, 15.38], [-2.6, 3.21, 17.77], [1.94, 9.04, 17.14], [-0.22, 8.39, 18.9], [-0.27, 2.81, 19.12], [-0.7, 9.9, 30.86], [-1.77, 7.75, 30.86], [-3.41, 9.91, 31.07], [-6.66, 3.39, 30.02], [-2.33, 9.36, 28.59], [-4.49, 10.45, 28.59], [-4.49, 2.31, 28.54], [-6.66, 3.39, 27.43], [-0.69, 9.91, 26.15], [-1.78, 7.74, 26.15], [-3.41, 9.91, 26.15], [-6.67, 3.4, 24.9], [-2.33, 9.36, 23.72], [-4.5, 10.45, 23.68], [-4.49, 2.32, 23.71], [-6.66, 3.4, 22.38], [-0.71, 9.89, 21.34], [-1.78, 7.74, 21.26], [-3.37, 9.91, 21.24], [-6.7, 3.4, 19.82], [3.64, 7.73, 30.86], [2.57, 5.57, 30.86], [0.93, 7.74, 31.07], [-2.32, 1.22, 30.02], [2.02, 7.19, 28.59], [-0.15, 8.28, 28.59], [-0.15, 0.14, 28.54], [-2.32, 1.22, 27.43], [3.65, 7.74, 26.15], [2.56, 5.57, 26.15], [0.93, 7.74, 26.15], [-2.31, 1.22, 24.91], [2.02, 7.2, 23.67], [-0.15, 8.28, 23.72], [-0.15, 0.14, 23.65], [-2.32, 1.22, 22.39], [3.63, 7.74, 21.19], [2.55, 5.57, 21.21], [0.9, 7.77, 21.21], [-2.31, 1.19, 19.87], [-2.87, 5.56, 30.86], [-3.95, 3.4, 30.86], [-5.58, 5.57, 31.07], [-4.49, 7.74, 30.02], [-4.5, 5.02, 28.59], [-6.66, 6.11, 28.59], [-2.32, 6.65, 28.54], [-4.49, 7.74, 27.43], [-2.87, 5.56, 26.15], [-3.95, 3.4, 26.15], [-5.58, 5.56, 26.15], [-4.5, 7.74, 24.93], [-4.5, 5.03, 23.69], [-6.66, 6.11, 23.66], [-2.32, 6.65, 23.68], [-4.5, 7.73, 22.42], [-2.87, 5.58, 21.23], [-3.94, 3.42, 21.31], [-5.55, 5.52, 21.16], [-4.48, 7.71, 19.99], [1.47, 3.39, 30.86], [0.4, 1.23, 30.86], [-1.24, 3.4, 31.07], [-0.15, 5.56, 30.02], [-0.16, 2.85, 28.59], [-2.32, 3.93, 28.59], [2.02, 4.48, 28.54], [-0.15, 5.57, 27.43], [1.48, 3.39, 26.15], [0.39, 1.23, 26.15], [-1.24, 3.39, 26.15], [-0.15, 5.56, 24.93], [-0.15, 2.85, 23.67], [-2.32, 3.95, 23.72], [2.02, 4.48, 23.67], [-0.14, 5.58, 22.44], [1.48, 3.39, 21.2], [0.41, 1.22, 21.18], [-1.3, 3.44, 21.26], [-0.13, 5.58, 19.95]], "relaxed_positions_A": [[-2.16, 4.34, 7.33], [-4.34, 6.51, 7.75], [-2.17, 6.51, 9.3], [-4.34, 4.34, 9.25], [-4.34, 6.51, 10.84], [-2.17, 4.34, 10.87], [-4.34, 4.34, 12.4], [-2.17, 6.51, 12.42], [-2.23, 4.38, 13.89], [-4.3, 6.5, 14.0], [-2.22, 5.98, 15.91], [-4.3, 4.41, 15.69], [-4.45, 7.01, 17.32], [-0.52, 4.71, 17.65], [-4.35, 4.92, 18.9], [-2.25, 6.71, 18.76], [-2.16, 8.68, 7.33], [-4.34, 10.85, 7.75], [-2.17, 10.85, 9.3], [-4.34, 8.68, 9.25], [-4.34, 10.85, 10.84], [-2.17, 8.68, 10.87], [-4.34, 8.68, 12.4], [-2.17, 10.85, 12.42], [-2.15, 8.7, 14.04], [-4.32, 10.86, 14.02], [-0.72, 10.74, 16.63], [-4.35, 8.67, 15.42], [-3.47, 10.76, 16.8], [-2.14, 8.45, 16.75], [-2.33, 9.41, 19.05], [-4.56, 2.29, 19.06], [-6.51, 4.34, 7.33], [-0.0, 2.17, 7.75], [-6.51, 6.51, 9.3], [-8.68, 4.34, 9.25], [0.0, 2.17, 10.84], [-6.51, 4.34, 10.87], [-8.68, 4.34, 12.4], [-6.51, 6.51, 12.42], [-6.51, 4.19, 14.23], [0.04, 2.13, 14.01], [-6.43, 6.69, 15.62], [4.26, 8.64, 15.63], [-0.09, 2.16, 16.79], [-6.48, 4.3, 17.21], [4.16, 8.69, 18.46], [-6.59, 6.2, 18.93], [-6.51, 8.68, 7.33], [-0.0, 6.51, 7.75], [2.17, 6.51, 9.3], [0.0, 4.34, 9.25], [0.0, 6.51, 10.84], [-6.51, 8.68, 10.87], [0.0, 4.34, 12.4], [2.17, 6.51, 12.42], [-6.44, 8.75, 13.94], [0.03, 6.52, 13.97], [2.48, 6.34, 16.07], [0.09, 4.39, 15.35], [0.1, 6.91, 17.04], [-4.55, 10.36, 19.05], [2.07, 4.46, 18.32], [1.94, 7.14, 18.96], [2.18, 8.68, 7.33], [-4.34, 2.17, 7.75], [-2.17, 2.17, 9.3], [0.0, 8.68, 9.25], [-4.34, 2.17, 10.84], [2.17, 8.68, 10.87], [0.0, 8.68, 12.4], [-2.17, 2.17, 12.42], [2.23, 8.56, 13.98], [-0.1, 10.9, 13.97], [-2.3, 2.27, 15.34], [0.07, 8.7, 15.36], [-2.59, 3.3, 17.86], [1.88, 9.11, 17.23], [-0.23, 8.4, 19.0], [-0.26, 2.81, 19.15], [-0.72, 9.91, 30.94], [-1.8, 7.75, 30.95], [-3.43, 9.92, 31.15], [-6.69, 3.4, 30.1], [-2.35, 9.37, 28.68], [-4.51, 10.46, 28.68], [-4.52, 2.32, 28.63], [-6.68, 3.4, 27.51], [-0.72, 9.92, 26.23], [-1.8, 7.75, 26.23], [-3.43, 9.92, 26.23], [-6.69, 3.41, 24.98], [-2.35, 9.37, 23.78], [-4.52, 10.46, 23.73], [-4.51, 2.32, 23.78], [-6.69, 3.4, 22.47], [-0.73, 9.89, 21.38], [-1.79, 7.75, 21.31], [-3.4, 9.91, 21.29], [-6.76, 3.44, 19.92], [3.62, 7.74, 30.94], [2.54, 5.58, 30.95], [0.91, 7.75, 31.15], [-2.34, 1.23, 30.1], [1.99, 7.2, 28.68], [-0.17, 8.29, 28.68], [-0.17, 0.15, 28.63], [-2.34, 1.23, 27.51], [3.62, 7.74, 26.23], [2.54, 5.58, 26.23], [0.91, 7.74, 26.23], [-2.34, 1.23, 24.99], [2.0, 7.2, 23.73], [-0.17, 8.28, 23.78], [-0.17, 0.15, 23.73], [-2.34, 1.24, 22.47], [3.62, 7.75, 21.23], [2.53, 5.56, 21.27], [0.88, 7.78, 21.27], [-2.3, 1.18, 19.93], [-2.89, 5.57, 30.94], [-3.97, 3.41, 30.95], [-5.6, 5.58, 31.15], [-4.51, 7.74, 30.1], [-4.52, 5.03, 28.68], [-6.68, 6.11, 28.68], [-2.34, 6.66, 28.63], [-4.51, 7.75, 27.51], [-2.89, 5.57, 26.23], [-3.97, 3.41, 26.23], [-5.6, 5.57, 26.23], [-4.52, 7.75, 25.01], [-4.52, 5.04, 23.76], [-6.69, 6.12, 23.72], [-2.34, 6.66, 23.76], [-4.52, 7.74, 22.49], [-2.89, 5.57, 21.28], [-3.95, 3.44, 21.35], [-5.58, 5.53, 21.23], [-4.52, 7.73, 20.08], [1.45, 3.4, 30.94], [0.37, 1.24, 30.95], [-1.26, 3.4, 31.15], [-0.17, 5.57, 30.1], [-0.18, 2.86, 28.68], [-2.34, 3.94, 28.68], [2.0, 4.49, 28.63], [-0.17, 5.57, 27.51], [1.45, 3.4, 26.23], [0.37, 1.24, 26.23], [-1.26, 3.4, 26.23], [-0.17, 5.57, 25.0], [-0.17, 2.86, 23.73], [-2.34, 3.95, 23.78], [2.0, 4.49, 23.75], [-0.17, 5.58, 22.5], [1.47, 3.41, 21.26], [0.37, 1.21, 21.23], [-1.32, 3.43, 21.31], [-0.11, 5.55, 20.02]], "largest_force_eV_per_A": 0.043}, "notes_on_the_results": {"warnings": ["The joined cell has rearranged, moving an atom of Ga in LiGa by 3.3 Å, and another search could end elsewhere.", "In the joined cell, through much of the slab of LiGa, some distances between neighbours have changed by about 0.4 Å beyond any strain, so it may no longer have the structure that is named."]}, "run_times": ["structure search with the learned potential PET-MAD and D3 (160 atoms): 640 s on 16 vCPUs (AMD EPYC).", "r²SCAN+rVV10 relaxation of a slab in our DFT code, 5 runs (80 to 160 atoms): 65 to 559 s each on 16 vCPUs (AMD EPYC, Intel Xeon).", "r²SCAN+rVV10 single point of a slab in our DFT code, 2 runs (160 atoms): 159 to 376 s each on 60 vCPUs (AMD EPYC, Intel Xeon).", "r²SCAN+rVV10 single point of a slab in our DFT code, 3 runs (80 atoms): 72 to 134 s each on 16 vCPUs (AMD EPYC, Intel Xeon)."]}